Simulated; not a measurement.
{"property": "migration barrier of a dopant or an impurity", "host": "Ni", "host_structure": "fcc", "guest": "Sn", "defect": "Sn on a site of Ni, paired with a vacancy of Ni", "definition": "The highest point of the lowest path that was found on which the guest can travel without end in at least one direction, counted from the defect's lowest form (a form is a relaxed local minimum). As for diffusion in equilibrium, the path needn't pass through that form, though a guest that starts there has to get out of it first. Only paths on which the vacancy stays within 3.5 Å of the guest's site count, so the path has any way that the vacancy needs round the guest as well as their exchange. It leaves out the energy to form the vacancy.", "method": "Plane-wave PAW DFT in our DFT code, on the host's r²SCAN lattice, with the supercell fixed and all atoms free. Forms were relaxed from many starts and joined by climbing-image elastic bands, in r²SCAN at 420 eV, in 108 sites with 2×2×2 k-points. In all it took 13 relaxations and 8 bands in r²SCAN. r²SCAN's barrier is from single points on the deciding structures, at 520 eV with 5×5×5 k-points. The moments were free, from one start in which none was reversed. There is no zero-point, thermal, spin–orbit or added dispersion term.", "known_errors": "r²SCAN missed 10 measured activation energies of solutes in Cu and Al by 0.23 eV on average (at worst 0.56 too low). No other host was checked. The search can miss a lower form or path. A second one, with other random starts and twice the effort, moved 3 of 97 barriers by over 0.1 eV. VASP, on the same structures, came within 0.02 eV of 18 r²SCAN barriers of closed-shell defects in hosts with a gap, on average, and 0.11 at worst.", "migration_barrier_eV": {"r2SCAN": 1.39}, "r2SCAN_barrier_is_for_travel": "in all three dimensions", "highest_hop_in_which_the_guest_moves": {"top_over_the_lowest_form_eV": {"r2SCAN": 0.7}, "top_over_its_own_lower_end_in_r2SCAN_as_relaxed_eV": 0.69}, "diffusion_by_thermal_vacancies": {"about": "The activation energy is the formation energy, less the binding (positive if they attract), plus the migration barrier, all in r²SCAN.", "r2SCAN_vacancy_formation_eV": 1.52, "r2SCAN_binding_of_the_lowest_pair_eV": 0.42, "r2SCAN_activation_energy_eV": 2.49}, "directions": {"about": "These are r²SCAN's as relaxed, and those by extent count from form A. Directions and planes are in the conventional cell, and stand for their equivalents, which together may span more dimensions than one path does. All but the lowest had a lighter search, and so are upper bounds.", "r2SCAN_barriers_by_extent_of_travel_eV": {"in all three dimensions": 1.35}}, "path": {"about": "Structures and energies here are r²SCAN's as relaxed, before the final single points, and energies count from form A. A letter stands for all of a form's copies by symmetry, and a hop may be taken either way. Up to five of the lowest forms are listed, with those on the path. Other atoms than those named may lie well off their sites.", "forms": {"A": {"r2SCAN_energy_eV": 0.0, "is": "Sn on a site of Ni, with a site of Ni empty 2.5 Å from its own. Nearest to the guest are 11 Ni at 2.48 to 2.67 Å."}, "B": {"r2SCAN_energy_eV": 0.44, "is": "Sn on a site of Ni, with a site of Ni empty 3.5 Å from its own. Nearest to the guest are 12 Ni at 2.54 to 2.55 Å."}}, "hops": [{"hop": 1, "between": ["A", "B"], "largest_moves": "Ni by 2.4 Å", "r2SCAN_energies_along_it_eV": [0.0, 0.4, 1.12, 1.35, 1.15, 0.67, 0.44], "is_the_highest": true, "its_moments_or_occupations_change_on_the_way": true}, {"hop": 2, "between": ["A", "A"], "largest_moves": "Sn by 2.1 Å", "r2SCAN_energies_along_it_eV": [0.0, 0.35, 0.69, 0.53, 0.23, 0.0]}], "a_sequence_of_hops_that_repeats": [1, 1, 2], "at_the_highest_saddle": "Nearest to the guest are 12 Ni at 2.50 to 2.65 Å."}, "r2SCAN_as_relaxed_by_sites_in_the_supercell_eV": {"108": 1.35}, "structures": {"about": "The cells are the host's r²SCAN ones. The atoms are those within 4.5 Å of the guest, in Å from it, as r²SCAN relaxed them. The saddle needn't lie beside the lowest form.", "space_group": "Fm-3m (225)", "conventional_cell_ang": [[3.478, 0.0, 0.0], [0.0, 3.478, 0.0], [0.0, 0.0, 3.478]], "supercell_ang": [[0.0, -10.433, 0.0], [-10.433, 0.0, 0.0], [0.0, 0.0, -10.433]], "lowest_form": ["Sn 0.00 0.00 0.00", "Ni -1.67 -0.13 1.83", "Ni 0.13 1.67 1.83", "Ni -1.67 -0.13 -1.83", "Ni 0.13 1.67 -1.83", "Ni -1.66 -1.91 0.00", "Ni 1.91 1.67 0.00", "Ni 0.13 -1.91 1.78", "Ni 1.91 -0.13 1.78", "Ni 1.91 -0.13 -1.78", "Ni 0.13 -1.91 -1.78", "Ni 1.89 -1.89 0.00", "Ni -3.32 -0.11 0.00", "Ni 0.11 3.32 0.00", "Ni 0.13 -0.13 -3.49", "Ni 0.13 -0.13 3.49", "Ni 3.61 -0.13 0.00", "Ni 0.13 -3.61 0.00", "Ni -3.33 1.61 1.73", "Ni -1.61 3.33 1.73", "Ni -3.33 1.61 -1.73", "Ni -1.61 3.33 -1.73", "Ni -1.62 1.62 3.49", "Ni -1.62 1.62 -3.49", "Ni -3.36 -1.88 1.75", "Ni 1.88 3.36 1.75", "Ni -3.36 -1.88 -1.75", "Ni 1.88 3.36 -1.75", "Ni -1.62 -1.89 3.50", "Ni 1.89 1.62 3.50", "Ni 1.89 1.62 -3.50", "Ni -1.62 -1.89 -3.50", "Ni -1.61 -3.62 1.74", "Ni -1.61 -3.62 -1.74", "Ni 3.62 1.61 1.74", "Ni 3.62 1.61 -1.74", "Ni 1.88 -1.88 3.48", "Ni 1.88 -1.88 -3.48", "Ni 3.61 -1.87 1.74", "Ni 1.87 -3.61 1.74", "Ni 1.87 -3.61 -1.74", "Ni 3.61 -1.87 -1.74"], "highest_saddle": ["Sn 0.00 0.00 0.00", "Ni 0.09 1.70 -1.83", "Ni 0.09 1.70 1.83", "Ni -1.76 -1.79 0.00", "Ni 1.88 1.70 0.00", "Ni -1.68 -0.11 -1.92", "Ni -1.68 -0.11 1.92", "Ni 0.08 -1.87 -1.78", "Ni 0.08 -1.87 1.78", "Ni 1.88 -0.09 1.77", "Ni 1.88 -0.09 -1.77", "Ni 1.86 -1.86 0.00", "Ni -2.48 0.93 0.00", "Ni 0.07 3.35 0.00", "Ni 0.12 -0.10 -3.51", "Ni 0.12 -0.10 3.51", "Ni 0.08 -3.56 0.00", "Ni 3.61 -0.09 0.00", "Ni -1.65 3.36 -1.73", "Ni -1.65 3.36 1.73", "Ni -3.40 -1.82 -1.75", "Ni -3.40 -1.82 1.75", "Ni -1.64 1.67 -3.53", "Ni -1.64 1.67 3.53", "Ni 1.84 3.39 -1.74", "Ni 1.84 3.39 1.74", "Ni -3.43 1.67 -1.89", "Ni -3.43 1.68 1.89", "Ni 1.85 1.66 -3.48", "Ni 1.85 1.66 3.48", "Ni -1.66 -3.57 -1.72", "Ni -1.66 -3.57 1.72", "Ni -1.65 -1.87 -3.51", "Ni -1.65 -1.87 3.51", "Ni 3.60 1.65 -1.73", "Ni 3.60 1.65 1.73", "Ni 1.84 -1.84 -3.48", "Ni 1.84 -1.84 3.48", "Ni 1.83 -3.57 -1.74", "Ni 1.83 -3.57 1.74", "Ni 3.59 -1.83 -1.73", "Ni 3.59 -1.83 1.73"]}, "warnings_in_any_run_including_those_set_aside": {"cutoff_below_recommended": "The cutoff of 420 eV is below the recommended 500 eV.", "neb_electronic_states": "The barrier may be based on energies from two different electronic states."}, "run_times": ["a stretch of the search, which is many r²SCAN relaxations and elastic bands, in our DFT code (107 atoms): 6,638 s on 32 vCPUs (AMD EPYC).", "r²SCAN single point, at the higher cutoff and on the finer mesh, in our DFT code, 3 runs (107 atoms): 176 to 185 s each on 16 vCPUs (AMD EPYC).", "r²SCAN single point, at the higher cutoff and on the finer mesh, in our DFT code, 6 runs (107 atoms): 827 to 1,490 s each on 32 vCPUs (AMD EPYC, Intel Xeon).", "r²SCAN relaxation and single point of a cell without the pair, in our DFT code, 3 runs (107 to 108 atoms): 285 to 460 s each on 16 vCPUs (AMD EPYC).", "r²SCAN relaxation and single point of a cell without the pair, in our DFT code, 6 runs (107 to 108 atoms): 862 to 1,675 s each on 32 vCPUs (AMD EPYC, Intel Xeon)."]}